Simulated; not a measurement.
{"molecule": "ZrCl2(OiPr)", "what": "How dichloro(isopropoxo)zirconium ionises, takes up an electron and breaks into ions, in the gas", "formula": "C3H7Cl2OZr", "ligands": {"OiPr": "isopropoxo"}, "about": "Each species is calculated as one molecule in vacuum, in its lowest form found. Molecules are chosen to fill series, and some have never been made.", "series": ["The ions of MCl2(OiPr), in the gas", "The ions of ZrCl2X, in the gas", "The ions of ZrClₙ(OiPr), in the gas", "The ions of ZrCl₃₋ₙ(OiPr)ₙ, in the gas", "Ions by the loss of Cl from MCl2(OiPr), in the gas", "Ions by the loss of Cl from ZrCl2X, in the gas", "Ions by the loss of OiPr from MCl2(OiPr), in the gas", "Ions by the loss of X from ZrCl2X, in the gas", "Ions by the loss of OiPr from ZrClₙ(OiPr), in the gas"], "method": {"program": "PySCF 2.15.1, with density fitting. Our own code converges most of its orbitals, by direct minimisation, moves the atoms, and does some of its sums in a faster order.", "structures": "Relaxed in ωB97X-D3(BJ) and def2-TZVP (def2-SVP on C and H past 12 atoms), with core potentials beyond Kr, and with diffuse s and p functions for an anion. Differences of its forces gave the harmonic vibrations. Hirshfeld's charges and spins rest on spherical, spin-restricted Hartree–Fock atoms in their ground configurations, with fractional fillings.", "search": "A neutral's shapes, conformers and spins were searched with the learned potential OrbMol-v2, and then with DFT. Each ion was relaxed in its likely spins, first in def2-SVP, from the neutral's structure, from forms that the potential proposed and, with up to 8 atoms, from stretched and bent ones. It's the lowest form that any start reached, even if its bonds changed. Other isomers weren't searched for, and may lie lower.", "energies": "Differences of single points on those structures, with all electrons and scalar relativity (X2C), in x2c-TZVPPall with diffuse s, p and d functions (on H, x2c-TZVPall with a diffuse s). Each electronic state is the lowest found in ωB97X-D3(BJ), and the other methods start from it. Open shells are unrestricted, and so is a singlet where that was found to lower it. The main method is ωB97M-V, whose VV10 term is added after convergence, and B2GP-PLYP is a double hybrid. Each species has the spin that is lowest in ωB97M-V, unless all three other functionals put another lower. PBE0, and r²SCAN more so, tend to spread a hole or an extra electron too widely, which makes such ions too stable. An anion counts only if it holds its electron, in ωB97M-V and at its own structure, since the energy of one that doesn't depends on the basis.", "CCSD(T)": "On BHandHLYP's determinant of the same state, in x2c-QZVPPall with diffuse s to f functions (on H, x2c-TZVPPall with diffuse s and p). The empty orbitals are cut to the natural ones with fillings over about 10⁻⁴, and MP2 adds the rest. The valence is correlated, with the outer core of groups 1 to 12 and the filled d shell of groups 13 and 14. It isn't extrapolated to a complete basis.", "shared_terms": "Every method's value includes the same spin–orbit shift, from two-component X2C with Boettger's screening, in a split-valence basis, with 30% exact and 70% non-collinear Slater exchange, whose spin part is scaled where a transition metal's spin would otherwise change. In tests that scaling itself lowered a state by up to 0.14 eV (2% of an ionisation energy), and which states had it isn't recorded. The shift can also miss much of a degenerate level's lowering, which matters most in small radicals of heavy metals. Adiabatic values and thresholds are for 0 K, with the same unscaled zero-point energies. Vertical ones have none. An affinity is positive where the anion lies below the neutral.", "neutrals_whose_search_was_refined_in_PBE0-D3(BJ)_in_dft": ["ZrCl2(OiPr)", "ZrCl2", "OiPr"]}, "checks_against_measurements": ["On 24 measured vertical ionisation energies of transition metals' compounds (d⁰ and d¹⁰ halides and oxides, metallocenes and two carbonyls), ωB97M-V is off by a mean of 0.22 eV (2.3%), which passes the limit of 5% that was set beforehand, as do its trends. It had no case like this one, so this counts as unchecked.", "On 23 measured adiabatic ionisation energies of transition metals' compounds (small oxides, carbonyls, Cp compounds and three monofluorides), ωB97M-V is off by a mean of 0.22 eV (2.9%), which passes the limit of 5% that was set beforehand, as do its trends. It had no case like this one, so this counts as unchecked.", "On 36 measured adiabatic electron affinities of transition metals' compounds (mostly oxides and carbonyls, with only two halides), ωB97M-V is off by a mean of 0.20 eV (9.8%), which passes the limit of 12% that was set beforehand, as do its trends. It had no case like this one, so this counts as unchecked.", "On 14 measured vertical detachment energies (two thirds of them of metal halides' closed-shell anions), ωB97M-V is off by a mean of 0.13 eV (2.7%), but that is too few to judge. It gave no value for 1 more. Its mean signed error is -2.0%, and its largest is 0.22 eV. Its differences between related molecules are 17% off, and 5 of the 5 that are clearly not zero have the right sign. The other methods' mean errors are PBE0-D3(BJ) 11.1% on 14, r²SCAN-D4 15.0% on 14, B2GP-PLYP-D3(BJ) 5.4% on 14, CCSD(T) 1.2% on 14.", "On 16 measured thresholds of dissociative ionisation (of halomethanes, three hydrides and three carbonyls), ωB97M-V is off by a mean of 0.25 eV (2.1%), which passes the limit of 3% that was set beforehand, as do its trends. It had no case like this one, so this counts as unchecked.", "Vertical affinities and the other thresholds have no check of their own."], "check_of_the_search": "120 of these molecules, of up to 25 atoms, were drawn at random and calculated again from other starts, with twice the search. Of 63 main-group ones, 59 kept their ionisation energies and adiabatic affinity within 0.05 eV (about 0.5% of an ionisation energy), and in 1 a value changed by over 0.2 eV or only one search found the ion. Of 57 with a transition metal, 54 kept their ionisation energies and adiabatic affinity within 0.05 eV (about 0.5% of an ionisation energy), and in none a value changed by over 0.2 eV or only one search found the ion.", "check_in_a_second_code": "Psi4 1.11 repeated ωB97M-V's single points for 56 small molecules drawn at random, from its own first guess and with no search for the electronic state. Of 99 adiabatic ionisation energies and affinities, 88 agree within 0.02 eV (about 0.2% of an ionisation energy, or 1% of an affinity), and 9 differ by over 0.1 eV. In 8 of those Psi4's total energies are the higher, as they would be if it stopped in a higher state. The median difference is 0.3 meV. ", "doubts": ["Some of these results are doubtful; see the notes after them."], "ionisation": {"vertical_ionisation_energy": {"eV": {"ωB97M-V": 7.25, "PBE0-D3(BJ)": 7.23, "r²SCAN-D4": 7.18, "B2GP-PLYP-D3(BJ)": 7.18, "CCSD(T)": 7.25}, "agreement": "They agree on its sign, and span 0.07 eV (1% of ωB97M-V's).", "of_which_eV": {"spin–orbit": 0.0}}, "adiabatic_ionisation_energy": {"eV": {"ωB97M-V": 7.01, "PBE0-D3(BJ)": 6.94, "r²SCAN-D4": 6.91, "B2GP-PLYP-D3(BJ)": 6.93, "CCSD(T)": 7.01}, "agreement": "They agree on its sign, and span 0.10 eV (1% of ωB97M-V's).", "of_which_eV": {"zero-point": 0.02, "spin–orbit": 0.0}}, "the_ion's_relaxation_from_the_neutral's_structure_in_ωB97M-V_eV": -0.27, "the_orbital_that_is_emptied_in_ωB97M-V": {"percent_on": {"Zr 4d": 68, "Zr 5s": 26, "beyond the free atoms' filled and partly filled shells": 4}, "rms_radius_Å": 1.6, "without_that_electron_it_is_a": "singlet"}}, "attachment": {"vertical_electron_affinity": {"eV": {"ωB97M-V": 0.83, "PBE0-D3(BJ)": 0.71, "r²SCAN-D4": 0.65, "B2GP-PLYP-D3(BJ)": 0.83, "CCSD(T)": 0.94}, "agreement": "They agree on its sign, and span 0.29 eV (35% of ωB97M-V's).", "of_which_eV": {"spin–orbit": 0.0}}, "adiabatic_electron_affinity": {"eV": {"ωB97M-V": 0.94, "PBE0-D3(BJ)": 0.78, "r²SCAN-D4": 0.73, "B2GP-PLYP-D3(BJ)": 0.9, "CCSD(T)": 1.02}, "agreement": "They agree on its sign, and span 0.29 eV (31% of ωB97M-V's).", "of_which_eV": {"zero-point": 0.03, "spin–orbit": 0.0}}, "anion's_vertical_detachment_energy": {"eV": {"ωB97M-V": 0.99, "PBE0-D3(BJ)": 0.85, "r²SCAN-D4": 0.78, "B2GP-PLYP-D3(BJ)": 0.96, "CCSD(T)": 1.08}, "agreement": "They agree on its sign, and span 0.30 eV (30% of ωB97M-V's).", "of_which_eV": {"spin–orbit": 0.0}}, "the_ion's_relaxation_from_the_neutral's_structure_in_ωB97M-V_eV": -0.08, "the_extra_electron's_orbital_in_the_relaxed_anion_in_ωB97M-V": {"percent_on": {"Zr 4d": 59, "Zr 5s": 37}, "rms_radius_Å": 2.0, "without_that_electron_it_is_a": "doublet"}}, "breaking": {"a_threshold_is": "The least energy that an electron has to bring, for two parts at rest in their lowest forms. An ion can appear later than that, since no barrier or rate of breaking is calculated, and attachment happens only at the molecule's resonances, which aren't calculated either. A negative threshold means that the step gives out energy. To break a bond into neutrals or an ion pair, an electron usually has to excite the molecule first, which can take several eV more than the energy given. Only the breaks that are listed were calculated, and another, such as one within a ligand or the loss of H2 or HX, may need less.", "breaks": [{"parts": [{"species": "ZrCl(OiPr)", "name": "chloro(isopropoxo)zirconium", "spins": {"ZrCl(OiPr)": "triplet", "ZrCl(OiPr)⁺": "doublet", "ZrCl(OiPr)⁻": "doublet"}, "in_ωB97M-V_eV": {"adiabatic ionisation energy": 6.25, "adiabatic electron affinity": 1.14}}, {"species": "Cl", "name": "chlorine atom", "spins": {"Cl": "doublet", "Cl⁺": "triplet", "Cl⁻": "singlet"}, "in_ωB97M-V_eV": {"adiabatic ionisation energy": 12.99, "adiabatic electron affinity": 3.59}}], "thresholds": [{"bond dissociation energy at 0 K": "ZrCl2(OiPr) → ZrCl(OiPr) + Cl", "eV": {"ωB97M-V": 5.43, "PBE0-D3(BJ)": 5.34, "r²SCAN-D4": 5.4, "B2GP-PLYP-D3(BJ)": 5.43, "CCSD(T)": 5.43}, "agreement": "They agree on its sign, and span 0.09 eV (2% of ωB97M-V's).", "of_which_eV": {"zero-point": -0.04, "spin–orbit": -0.04}}, {"dissociative ionisation": "e⁻ + ZrCl2(OiPr) → ZrCl(OiPr)⁺ + Cl + 2 e⁻", "eV": {"ωB97M-V": 11.69, "PBE0-D3(BJ)": 11.61, "r²SCAN-D4": 11.65, "B2GP-PLYP-D3(BJ)": 11.67, "CCSD(T)": 11.73}, "agreement": "They agree on its sign, and span 0.12 eV (1% of ωB97M-V's).", "of_which_eV": {"zero-point": -0.02, "spin–orbit": -0.04}, "dissociation_energy_of_ZrCl2(OiPr)⁺_into_these_in_ωB97M-V_eV": 4.68}, {"dissociative ionisation": "e⁻ + ZrCl2(OiPr) → ZrCl(OiPr) + Cl⁺ + 2 e⁻", "eV": {"ωB97M-V": 18.42, "PBE0-D3(BJ)": 18.31, "r²SCAN-D4": 18.43, "B2GP-PLYP-D3(BJ)": 18.31, "CCSD(T)": 18.33}, "agreement": "They agree on its sign, and span 0.12 eV (1% of ωB97M-V's).", "of_which_eV": {"zero-point": -0.04, "spin–orbit": -0.01}, "dissociation_energy_of_ZrCl2(OiPr)⁺_into_these_in_ωB97M-V_eV": 11.41}, {"dissociative attachment": "e⁻ + ZrCl2(OiPr) → ZrCl(OiPr)⁻ + Cl", "eV": {"ωB97M-V": 4.29, "PBE0-D3(BJ)": 4.46, "r²SCAN-D4": 4.52, "B2GP-PLYP-D3(BJ)": 4.38, "CCSD(T)": 4.24}, "agreement": "They agree on its sign, and span 0.28 eV (7% of ωB97M-V's).", "of_which_eV": {"zero-point": -0.06, "spin–orbit": -0.07}, "dissociation_energy_of_ZrCl2(OiPr)⁻_into_these_in_ωB97M-V_eV": 5.24}, {"dissociative attachment": "e⁻ + ZrCl2(OiPr) → ZrCl(OiPr) + Cl⁻", "eV": {"ωB97M-V": 1.85, "PBE0-D3(BJ)": 1.82, "r²SCAN-D4": 1.83, "B2GP-PLYP-D3(BJ)": 1.92, "CCSD(T)": 1.9}, "agreement": "They agree on its sign, and span 0.10 eV (5% of ωB97M-V's).", "of_which_eV": {"zero-point": -0.04, "spin–orbit": 0.0}, "dissociation_energy_of_ZrCl2(OiPr)⁻_into_these_in_ωB97M-V_eV": 2.79}, {"ion pair": "e⁻ + ZrCl2(OiPr) → ZrCl(OiPr)⁺ + Cl⁻ + e⁻", "eV": {"ωB97M-V": 8.1, "PBE0-D3(BJ)": 8.09, "r²SCAN-D4": 8.08, "B2GP-PLYP-D3(BJ)": 8.16, "CCSD(T)": 8.2}, "agreement": "They agree on its sign, and span 0.12 eV (1% of ωB97M-V's).", "of_which_eV": {"zero-point": -0.02, "spin–orbit": 0.0}}]}, {"parts": [{"species": "ZrCl2", "name": "zirconium dichloride", "spins": {"ZrCl2": "triplet", "ZrCl2⁺": "doublet", "ZrCl2⁻": "doublet"}, "in_ωB97M-V_eV": {"adiabatic ionisation energy": 7.2, "adiabatic electron affinity": 1.56}}, {"species": "OiPr", "name": "isopropoxyl radical", "spins": {"OiPr": "doublet", "OiPr⁺": "singlet", "OiPr⁻": "singlet"}, "in_ωB97M-V_eV": {"adiabatic ionisation energy, to OiPr⁺ (rearranged)": 5.56, "adiabatic electron affinity": 1.72}, "notes": ["OiPr⁺ has 1 stretched or broken C–H bond (1.89 Å) and 1 new O–H contact at a bonding distance (0.98 Å).", "In the search's def2-SVP, the lowest form with the neutral's bonds is a triplet 4.2 eV higher, which may not be a minimum."]}], "thresholds": [{"bond dissociation energy at 0 K": "ZrCl2(OiPr) → ZrCl2 + OiPr", "eV": {"ωB97M-V": 5.34, "PBE0-D3(BJ)": 5.19, "r²SCAN-D4": 5.19, "B2GP-PLYP-D3(BJ)": 5.48, "CCSD(T)": 5.53}, "agreement": "They agree on its sign, and span 0.34 eV (6% of ωB97M-V's).", "of_which_eV": {"zero-point": -0.1, "spin–orbit": -0.01}}, {"dissociative ionisation": "e⁻ + ZrCl2(OiPr) → ZrCl2⁺ + OiPr + 2 e⁻", "eV": {"ωB97M-V": 12.54, "PBE0-D3(BJ)": 12.41, "r²SCAN-D4": 12.4, "B2GP-PLYP-D3(BJ)": 12.71, "CCSD(T)": 12.79}, "agreement": "They agree on its sign, and span 0.39 eV (3% of ωB97M-V's).", "of_which_eV": {"zero-point": -0.09, "spin–orbit": 0.0}, "dissociation_energy_of_ZrCl2(OiPr)⁺_into_these_in_ωB97M-V_eV": 5.53}, {"dissociative ionisation": "e⁻ + ZrCl2(OiPr) → ZrCl2 + OiPr⁺ (rearranged) + 2 e⁻", "eV": {"ωB97M-V": 10.9, "PBE0-D3(BJ)": 10.84, "r²SCAN-D4": 10.88, "B2GP-PLYP-D3(BJ)": 11.07, "CCSD(T)": 11.19}, "agreement": "They agree on its sign, and span 0.35 eV (3% of ωB97M-V's).", "of_which_eV": {"zero-point": -0.05, "spin–orbit": -0.01}, "dissociation_energy_of_ZrCl2(OiPr)⁺_into_these_in_ωB97M-V_eV": 3.89}, {"dissociative attachment": "e⁻ + ZrCl2(OiPr) → ZrCl2⁻ + OiPr", "eV": {"ωB97M-V": 3.78, "PBE0-D3(BJ)": 3.92, "r²SCAN-D4": 3.87, "B2GP-PLYP-D3(BJ)": 4.01, "CCSD(T)": 3.95}, "agreement": "They agree on its sign, and span 0.23 eV (6% of ωB97M-V's).", "of_which_eV": {"zero-point": -0.11, "spin–orbit": -0.03}, "dissociation_energy_of_ZrCl2(OiPr)⁻_into_these_in_ωB97M-V_eV": 4.73}, {"dissociative attachment": "e⁻ + ZrCl2(OiPr) → ZrCl2 + OiPr⁻", "eV": {"ωB97M-V": 3.61, "PBE0-D3(BJ)": 3.56, "r²SCAN-D4": 3.52, "B2GP-PLYP-D3(BJ)": 3.7, "CCSD(T)": 3.71}, "agreement": "They agree on its sign, and span 0.19 eV (5% of ωB97M-V's).", "of_which_eV": {"zero-point": -0.16, "spin–orbit": -0.01}, "dissociation_energy_of_ZrCl2(OiPr)⁻_into_these_in_ωB97M-V_eV": 4.56}, {"ion pair": "e⁻ + ZrCl2(OiPr) → ZrCl2⁻ + OiPr⁺ (rearranged) + e⁻", "eV": {"ωB97M-V": 9.34, "PBE0-D3(BJ)": 9.57, "r²SCAN-D4": 9.55, "B2GP-PLYP-D3(BJ)": 9.6, "CCSD(T)": 9.61}, "agreement": "They agree on its sign, and span 0.27 eV (3% of ωB97M-V's).", "of_which_eV": {"zero-point": -0.06, "spin–orbit": -0.03}}]}], "notes": ["In ωB97M-V the lowest dissociative ionisation here is e⁻ + ZrCl2(OiPr) → ZrCl2 + OiPr⁺ (rearranged) + 2 e⁻, at 10.90 eV. It's the lowest in the other methods too.", "Of the thresholds given, the lowest whose ion keeps its own bonds is e⁻ + ZrCl2(OiPr) → ZrCl(OiPr)⁺ + Cl + 2 e⁻, at 11.69 eV.", "In ωB97M-V the lowest dissociative attachment here is e⁻ + ZrCl2(OiPr) → ZrCl(OiPr) + Cl⁻, at 1.85 eV. It's the lowest in the other methods too."]}, "structures": [{"species": "ZrCl2(OiPr)", "spin": "doublet", "⟨S²⟩_in_ωB97M-V": 0.75, "in_ωB97X-D3(BJ)": {"parts": [{"part": "Zr", "count": 1, "Hirshfeld_charge_e": 0.59, "Hirshfeld_spin": 0.96}, {"part": "Cl", "count": 2, "distances_Å": {"Zr–Cl": 2.359}, "Hirshfeld_charge_e": -0.24, "Hirshfeld_spin": 0.01}, {"part": "OiPr", "count": 1, "distances_Å": {"Zr–O": 1.883}, "Hirshfeld_charge_e": -0.12, "Hirshfeld_spin": 0.01}], "angles_degrees": {"Cl–Zr–Cl": [124], "Cl–Zr–O": [118]}, "zero_point_energy_eV": 2.744, "atoms_Å": "Zr 0.000 0.000 0.000; Cl 1.637 -0.485 -1.628; Cl -1.199 2.031 0.107; C -0.183 -3.728 1.490; C -0.769 -2.450 2.076; C -2.283 -2.504 2.233; O -0.427 -1.352 1.239; H -0.624 -3.932 0.501; H 0.908 -3.637 1.374; H -0.393 -4.586 2.148; H -0.307 -2.253 3.060; H -2.571 -3.316 2.919; H -2.761 -2.688 1.257; H -2.666 -1.555 2.637"}}, {"species": "ZrCl2(OiPr)⁺", "spin": "singlet", "starts_relaxed": {"by the learned potential": 30, "by DFT": 3}, "in_ωB97X-D3(BJ)": {"parts": [{"part": "Zr", "count": 1, "Hirshfeld_charge_e": 1.08}, {"part": "Cl", "count": 2, "distances_Å": {"Zr–Cl": 2.28}, "Hirshfeld_charge_e": -0.08}, {"part": "OiPr", "count": 1, "distances_Å": {"Zr–O": 1.817}, "Hirshfeld_charge_e": 0.08}], "angles_degrees": {"Cl–Zr–Cl": [112], "Cl–Zr–O": [109]}, "zero_point_energy_eV": 2.764, "atoms_Å": "Zr 0.000 0.000 0.000; Cl 1.252 -0.735 -1.759; Cl -1.807 1.212 -0.682; C -0.703 -3.807 0.542; C -1.190 -2.681 1.432; C -2.693 -2.481 1.441; O -0.570 -1.432 0.962; H -1.056 -3.670 -0.493; H 0.395 -3.874 0.544; H -1.102 -4.762 0.914; H -0.803 -2.797 2.457; H -3.175 -3.382 1.849; H -3.073 -2.322 0.420; H -2.980 -1.627 2.073"}}, {"species": "ZrCl2(OiPr)⁻", "spin": "singlet", "spins_relaxed": ["singlet", "triplet"], "electronic_energies_of_other_low_spins_over_this_one_eV": {"triplet": {"ωB97M-V": 0.27, "PBE0-D3(BJ)": 0.09, "r²SCAN-D4": 0.05, "B2GP-PLYP-D3(BJ)": 0.32}}, "starts_relaxed": {"by the learned potential": 52, "by DFT": 6}, "in_ωB97X-D3(BJ)": {"parts": [{"part": "Zr", "count": 1, "Hirshfeld_charge_e": 0.02}, {"part": "Cl", "count": 2, "distances_Å": {"Zr–Cl": 2.413}, "Hirshfeld_charge_e": -0.36}, {"part": "OiPr", "count": 1, "distances_Å": {"Zr–O": 1.926}, "Hirshfeld_charge_e": -0.31}], "angles_degrees": {"Cl–Zr–Cl": [127], "Cl–Zr–O": [116, 117]}, "zero_point_energy_eV": 2.714, "atoms_Å": "Zr 0.000 0.000 0.000; Cl -1.896 -1.405 -0.504; Cl 1.935 0.384 -1.395; C -1.053 0.445 3.826; C -0.101 1.335 3.027; C 1.297 1.377 3.644; O -0.028 0.891 1.707; H -1.159 0.802 4.865; H -0.671 -0.589 3.841; H -2.046 0.432 3.352; H -0.510 2.367 3.023; H 1.730 0.363 3.656; H 1.957 2.021 3.042; H 1.266 1.766 4.676"}}], "notes_on_the_results": {"doubts": ["The singlet of ZrCl(OiPr) lies too close to its triplet to be sure of its spin."]}, "run_times": ["ωB97X-D3(BJ) relaxations of a neutral species, with its vibrations, and its single points in four functionals and with spin–orbit coupling, and its ions at that structure, its Hartree–Fock orbitals and its dipole in small fields, in PySCF, 2 runs (13 to 14 atoms): 880 to 1,165 s each on 8 vCPUs (AMD EPYC, Intel Xeon).", "CCSD(T) in a quadruple-zeta basis, in PySCF, 6 runs (14 atoms): 669 to 7,190 s each on 32 vCPUs (AMD EPYC, Intel Xeon).", "search over the ions' shapes, conformers and spins, with the learned potential OrbMol-v2, 4 runs (3 to 14 atoms): 17 to 93 s each on 4 vCPUs (AMD EPYC).", "ωB97X-D3(BJ) relaxations of a cation, with its vibrations, and its single points in four functionals and with spin–orbit coupling, in PySCF, 2 runs (13 to 14 atoms): 562 to 887 s each on 8 vCPUs (AMD EPYC).", "ωB97X-D3(BJ) relaxations of an anion, with its vibrations, and its single points in four functionals and with spin–orbit coupling, in PySCF, 2 runs (13 to 14 atoms): 1,140 to 1,291 s each on 8 vCPUs (AMD EPYC).", "search over shapes, conformers and spins, with the learned potential OrbMol-v2 (13 atoms): 61 s on 4 vCPUs (AMD EPYC).", "CCSD(T) in a quadruple-zeta basis, in PySCF, 6 runs (13 atoms): 3,459 to 6,309 s each on 16 vCPUs (AMD EPYC, Intel Xeon).", "ωB97X-D3(BJ) relaxations of a neutral species, with its vibrations, and its single points in four functionals and with spin–orbit coupling, and its ions at that structure, its Hartree–Fock orbitals and its dipole in small fields, in PySCF, 3 runs (1 to 11 atoms): 20 to 657 s each on 4 vCPUs (AMD EPYC).", "CCSD(T) in a quadruple-zeta basis, in PySCF, 3 runs (1 atoms): 6 to 10 s each on 4 vCPUs (AMD EPYC).", "ωB97X-D3(BJ) relaxations of a cation, with its vibrations, and its single points in four functionals and with spin–orbit coupling, in PySCF, 3 runs (1 to 11 atoms): 14 to 291 s each on 4 vCPUs (AMD EPYC).", "ωB97X-D3(BJ) relaxations of an anion, with its vibrations, and its single points in four functionals and with spin–orbit coupling, in PySCF, 3 runs (1 to 11 atoms): 13 to 561 s each on 4 vCPUs (AMD EPYC).", "CCSD(T) in a quadruple-zeta basis, in PySCF, 6 runs (3 to 11 atoms): 56 to 997 s each on 8 vCPUs (AMD EPYC)."]}